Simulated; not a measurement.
{"series": "Core levels after adsorption of HNEtMe on the close-packed faces of bare metals", "what_changes": "the metal", "about": "These values are gathered from the members' own records, and the series may have further members that aren't given here. A pair of members is compared in the methods that have both. The methods disagree on it if two put it in opposite orders, each by more than any stated margin, and it's otherwise too close to tell if one is within that margin. Signs are counted likewise. A percentage is null where the mean size is within the margin. Agreement between methods doesn't show that they're right.", "quantities": [{"quantity": "N 1s binding energy from the Fermi level, in eV", "methods_and_checks": ["Plane-wave PAW DFT in VASP 6.6.1, as the difference of total energies with and without a core hole, corrected on a surface for the hole's periodic images. Each functional takes the same structure, which r²SCAN+rVV10 in our DFT code relaxed, mostly from a learned potential's proposal. Each element's binding energies are tied to one measured line, so the functionals' agreement on their size shows little, and it's their changes between members that test them. The runs have a frozen core, and on our test molecules r²SCAN's 2p shifts of Al, Si, P and S were on average 6 to 7% larger than all-electron PySCF's, by up to 0.6 eV, and some metals' were off by as large a share or more. A small shift whose initial- and final-state parts nearly cancel can be off by a larger one. A member with unlike atoms of an element gives the sort that its note names. Unless the quantity names an element, that atom can be of another element from one member to the next, as the one that binds comes first. Outside metals each face has its own zero, its vacuum level, so a change of binding energy between faces includes that of their potentials, and spectra wouldn't show it as it stands. Members can differ in their site and coverage, and their own records have the known errors."], "members": [{"member": "bare Cu(111)", "note": "1s of N in HNEtMe, bonded to H and 2 C, and to Cu of the surface; its sort is unchecked against measurements", "r²SCAN": 399.66, "RPBE": 399.7, "PBEsol": 399.69}, {"member": "bare Mo(110)", "note": "1s of N in HNEtMe, bonded to H and 2 C, and to Mo of the surface; its sort is unchecked against measurements", "r²SCAN": 399.9, "RPBE": 399.91, "PBEsol": 399.95}, {"member": "bare Ru(0001)", "note": "1s of N in HNEtMe, bonded to H and 2 C, and to Ru of the surface; its sort is unchecked against measurements", "r²SCAN": 399.73, "RPBE": 399.74, "PBEsol": 399.76}, {"member": "bare Rh(111)", "note": "1s of N in HNEtMe, bonded to H and 2 C, and to Rh of the surface; its sort is unchecked against measurements", "r²SCAN": 399.74, "RPBE": 399.74, "PBEsol": 399.75}, {"member": "bare Ir(111)", "note": "1s of N in HNEtMe, bonded to H and 2 C, and to Ir of the surface; its sort is unchecked against measurements", "r²SCAN": 399.73, "RPBE": 399.78, "PBEsol": 399.81}], "agreement": {"margin": 0.1, "all methods": {"on_each_member's_sign": {"agree": 5, "disagree": 0}, "on_each_pair's_order": {"agree": 4, "disagree": 0, "too_close_to_tell": 6}}, "RPBE against r²SCAN": {"on_each_member's_sign": {"agree": 5, "disagree": 0}, "on_each_pair's_order": {"agree": 4, "disagree": 0, "too_close_to_tell": 6}, "mean_difference": 0.022, "mean_absolute_difference_as_percent_of_the_mean_size": 0.0, "mean_absolute_difference_in_changes_between_members_as_percent_of_their_mean_size": null}, "PBEsol against r²SCAN": {"on_each_member's_sign": {"agree": 5, "disagree": 0}, "on_each_pair's_order": {"agree": 4, "disagree": 0, "too_close_to_tell": 6}, "mean_difference": 0.04, "mean_absolute_difference_as_percent_of_the_mean_size": 0.0, "mean_absolute_difference_in_changes_between_members_as_percent_of_their_mean_size": null}}}, {"quantity": "shift from free HNEtMe's N bonded to H and 2 C, in eV", "methods_and_checks": ["Plane-wave PAW DFT in VASP 6.6.1, as the difference of total energies with and without a core hole, corrected on a surface for the hole's periodic images. Each functional takes the same structure, which r²SCAN+rVV10 in our DFT code relaxed, mostly from a learned potential's proposal. Each element's binding energies are tied to one measured line, so the functionals' agreement on their size shows little, and it's their changes between members that test them. The runs have a frozen core, and on our test molecules r²SCAN's 2p shifts of Al, Si, P and S were on average 6 to 7% larger than all-electron PySCF's, by up to 0.6 eV, and some metals' were off by as large a share or more. A small shift whose initial- and final-state parts nearly cancel can be off by a larger one. A member with unlike atoms of an element gives the sort that its note names. Unless the quantity names an element, that atom can be of another element from one member to the next, as the one that binds comes first. Outside metals each face has its own zero, its vacuum level, so a change of binding energy between faces includes that of their potentials, and spectra wouldn't show it as it stands. Members can differ in their site and coverage, and their own records have the known errors."], "members": [{"member": "bare Cu(111)", "note": "1s of N in HNEtMe, bonded to H and 2 C, and to Cu of the surface; counted from free HNEtMe's N bonded to H and 2 C; its sort is unchecked against measurements", "r²SCAN": -0.13, "RPBE": -0.31, "PBEsol": -0.13}, {"member": "bare Mo(110)", "note": "1s of N in HNEtMe, bonded to H and 2 C, and to Mo of the surface; counted from free HNEtMe's N bonded to H and 2 C; its sort is unchecked against measurements", "r²SCAN": -0.1, "RPBE": -0.26, "PBEsol": -0.06}, {"member": "bare Ru(0001)", "note": "1s of N in HNEtMe, bonded to H and 2 C, and to Ru of the surface; counted from free HNEtMe's N bonded to H and 2 C; its sort is unchecked against measurements", "r²SCAN": 0.13, "RPBE": 0.0, "PBEsol": 0.2}, {"member": "bare Rh(111)", "note": "1s of N in HNEtMe, bonded to H and 2 C, and to Rh of the surface; counted from free HNEtMe's N bonded to H and 2 C; its sort is unchecked against measurements", "r²SCAN": 0.23, "RPBE": 0.1, "PBEsol": 0.3}, {"member": "bare Ir(111)", "note": "1s of N in HNEtMe, bonded to H and 2 C, and to Ir of the surface; counted from free HNEtMe's N bonded to H and 2 C; its sort is unchecked against measurements", "r²SCAN": 0.65, "RPBE": 0.52, "PBEsol": 0.71}], "agreement": {"margin": 0.1, "all methods": {"on_each_member's_sign": {"agree": 2, "disagree": 0, "too_close_to_tell": 3}, "on_each_pair's_order": {"agree": 8, "disagree": 0, "too_close_to_tell": 2}}, "RPBE against r²SCAN": {"on_each_member's_sign": {"agree": 2, "disagree": 0, "too_close_to_tell": 3}, "on_each_pair's_order": {"agree": 8, "disagree": 0, "too_close_to_tell": 2}, "mean_difference": -0.146, "mean_absolute_difference_as_percent_of_the_mean_size": 58.9, "mean_absolute_difference_in_changes_between_members_as_percent_of_their_mean_size": 6.9}, "PBEsol against r²SCAN": {"on_each_member's_sign": {"agree": 4, "disagree": 0, "too_close_to_tell": 1}, "on_each_pair's_order": {"agree": 8, "disagree": 0, "too_close_to_tell": 2}, "mean_difference": 0.048, "mean_absolute_difference_as_percent_of_the_mean_size": 19.4, "mean_absolute_difference_in_changes_between_members_as_percent_of_their_mean_size": 9.0}}}, {"quantity": "C 1s binding energy from the Fermi level, in eV", "methods_and_checks": ["Plane-wave PAW DFT in VASP 6.6.1, as the difference of total energies with and without a core hole, corrected on a surface for the hole's periodic images. Each functional takes the same structure, which r²SCAN+rVV10 in our DFT code relaxed, mostly from a learned potential's proposal. Each element's binding energies are tied to one measured line, so the functionals' agreement on their size shows little, and it's their changes between members that test them. The runs have a frozen core, and on our test molecules r²SCAN's 2p shifts of Al, Si, P and S were on average 6 to 7% larger than all-electron PySCF's, by up to 0.6 eV, and some metals' were off by as large a share or more. A small shift whose initial- and final-state parts nearly cancel can be off by a larger one. A member with unlike atoms of an element gives the sort that its note names. Unless the quantity names an element, that atom can be of another element from one member to the next, as the one that binds comes first. Outside metals each face has its own zero, its vacuum level, so a change of binding energy between faces includes that of their potentials, and spectra wouldn't show it as it stands. Members can differ in their site and coverage, and their own records have the known errors."], "members": [{"member": "bare Cu(111)", "note": "1s of C in HNEtMe, bonded to 3 H and N; its sort is unchecked against measurements", "r²SCAN": 285.81, "RPBE": 285.81, "PBEsol": 285.69}, {"member": "bare Mo(110)", "note": "1s of C in HNEtMe, bonded to 3 H and N; its sort is unchecked against measurements", "r²SCAN": 285.86, "RPBE": 285.81, "PBEsol": 285.73}, {"member": "bare Ru(0001)", "note": "1s of C in HNEtMe, bonded to 3 H and N; its sort is unchecked against measurements", "r²SCAN": 285.61, "RPBE": 285.57, "PBEsol": 285.46}, {"member": "bare Rh(111)", "note": "1s of C in HNEtMe, bonded to 3 H and N; its sort is unchecked against measurements", "r²SCAN": 285.58, "RPBE": 285.53, "PBEsol": 285.41}, {"member": "bare Ir(111)", "note": "1s of C in HNEtMe, bonded to 3 H and N; its sort is unchecked against measurements", "r²SCAN": 285.38, "RPBE": 285.39, "PBEsol": 285.29}], "agreement": {"margin": 0.1, "all methods": {"on_each_member's_sign": {"agree": 5, "disagree": 0}, "on_each_pair's_order": {"agree": 8, "disagree": 0, "too_close_to_tell": 2}}, "RPBE against r²SCAN": {"on_each_member's_sign": {"agree": 5, "disagree": 0}, "on_each_pair's_order": {"agree": 8, "disagree": 0, "too_close_to_tell": 2}, "mean_difference": -0.026, "mean_absolute_difference_as_percent_of_the_mean_size": 0.0, "mean_absolute_difference_in_changes_between_members_as_percent_of_their_mean_size": 14.3}, "PBEsol against r²SCAN": {"on_each_member's_sign": {"agree": 5, "disagree": 0}, "on_each_pair's_order": {"agree": 8, "disagree": 0, "too_close_to_tell": 2}, "mean_difference": -0.132, "mean_absolute_difference_as_percent_of_the_mean_size": 0.0, "mean_absolute_difference_in_changes_between_members_as_percent_of_their_mean_size": 16.0}}}, {"quantity": "shift from free HNEtMe's C bonded to 3 H and N, in eV", "methods_and_checks": ["Plane-wave PAW DFT in VASP 6.6.1, as the difference of total energies with and without a core hole, corrected on a surface for the hole's periodic images. Each functional takes the same structure, which r²SCAN+rVV10 in our DFT code relaxed, mostly from a learned potential's proposal. Each element's binding energies are tied to one measured line, so the functionals' agreement on their size shows little, and it's their changes between members that test them. The runs have a frozen core, and on our test molecules r²SCAN's 2p shifts of Al, Si, P and S were on average 6 to 7% larger than all-electron PySCF's, by up to 0.6 eV, and some metals' were off by as large a share or more. A small shift whose initial- and final-state parts nearly cancel can be off by a larger one. A member with unlike atoms of an element gives the sort that its note names. Unless the quantity names an element, that atom can be of another element from one member to the next, as the one that binds comes first. Outside metals each face has its own zero, its vacuum level, so a change of binding energy between faces includes that of their potentials, and spectra wouldn't show it as it stands. Members can differ in their site and coverage, and their own records have the known errors."], "members": [{"member": "bare Cu(111)", "note": "1s of C in HNEtMe, bonded to 3 H and N; counted from free HNEtMe's C bonded to 3 H and N; its sort is unchecked against measurements", "r²SCAN": -0.65, "RPBE": -0.84, "PBEsol": -0.7}, {"member": "bare Mo(110)", "note": "1s of C in HNEtMe, bonded to 3 H and N; counted from free HNEtMe's C bonded to 3 H and N; its sort is unchecked against measurements", "r²SCAN": -0.82, "RPBE": -1.0, "PBEsol": -0.85}, {"member": "bare Ru(0001)", "note": "1s of C in HNEtMe, bonded to 3 H and N; counted from free HNEtMe's C bonded to 3 H and N; its sort is unchecked against measurements", "r²SCAN": -0.65, "RPBE": -0.82, "PBEsol": -0.68}, {"member": "bare Rh(111)", "note": "1s of C in HNEtMe, bonded to 3 H and N; counted from free HNEtMe's C bonded to 3 H and N; its sort is unchecked against measurements", "r²SCAN": -0.6, "RPBE": -0.76, "PBEsol": -0.62}, {"member": "bare Ir(111)", "note": "1s of C in HNEtMe, bonded to 3 H and N; counted from free HNEtMe's C bonded to 3 H and N; its sort is unchecked against measurements", "r²SCAN": -0.37, "RPBE": -0.51, "PBEsol": -0.38}], "agreement": {"margin": 0.1, "all methods": {"on_each_member's_sign": {"agree": 5, "disagree": 0}, "on_each_pair's_order": {"agree": 7, "disagree": 0, "too_close_to_tell": 3}}, "RPBE against r²SCAN": {"on_each_member's_sign": {"agree": 5, "disagree": 0}, "on_each_pair's_order": {"agree": 7, "disagree": 0, "too_close_to_tell": 3}, "mean_difference": -0.168, "mean_absolute_difference_as_percent_of_the_mean_size": 27.2, "mean_absolute_difference_in_changes_between_members_as_percent_of_their_mean_size": 12.6}, "PBEsol against r²SCAN": {"on_each_member's_sign": {"agree": 5, "disagree": 0}, "on_each_pair's_order": {"agree": 7, "disagree": 0, "too_close_to_tell": 3}, "mean_difference": -0.028, "mean_absolute_difference_as_percent_of_the_mean_size": 4.5, "mean_absolute_difference_in_changes_between_members_as_percent_of_their_mean_size": 9.5}}}, {"quantity": "shift from free HNEtMe's C bonded to 2 H, N and C, in eV", "methods_and_checks": ["Plane-wave PAW DFT in VASP 6.6.1, as the difference of total energies with and without a core hole, corrected on a surface for the hole's periodic images. Each functional takes the same structure, which r²SCAN+rVV10 in our DFT code relaxed, mostly from a learned potential's proposal. Each element's binding energies are tied to one measured line, so the functionals' agreement on their size shows little, and it's their changes between members that test them. The runs have a frozen core, and on our test molecules r²SCAN's 2p shifts of Al, Si, P and S were on average 6 to 7% larger than all-electron PySCF's, by up to 0.6 eV, and some metals' were off by as large a share or more. A small shift whose initial- and final-state parts nearly cancel can be off by a larger one. A member with unlike atoms of an element gives the sort that its note names. Unless the quantity names an element, that atom can be of another element from one member to the next, as the one that binds comes first. Outside metals each face has its own zero, its vacuum level, so a change of binding energy between faces includes that of their potentials, and spectra wouldn't show it as it stands. Members can differ in their site and coverage, and their own records have the known errors."], "members": [{"member": "bare Cu(111)", "note": "1s of C in HNEtMe, bonded to 2 H, N and C; counted from free HNEtMe's C bonded to 2 H, N and C; its own record has a doubt; its sort is unchecked against measurements. With a hole in every cell the work function is under 2 eV, so the species probably draws too many electrons.", "r²SCAN": -0.52, "RPBE": -0.7, "PBEsol": -0.57}, {"member": "bare Mo(110)", "note": "1s of C in HNEtMe, bonded to 2 H, N and C; counted from free HNEtMe's C bonded to 2 H, N and C; its sort is unchecked against measurements", "r²SCAN": -0.63, "RPBE": -0.81, "PBEsol": -0.66}, {"member": "bare Ru(0001)", "note": "1s of C in HNEtMe, bonded to 2 H, N and C; counted from free HNEtMe's C bonded to 2 H, N and C; its sort is unchecked against measurements", "r²SCAN": -0.51, "RPBE": -0.67, "PBEsol": -0.54}, {"member": "bare Rh(111)", "note": "1s of C in HNEtMe, bonded to 2 H, N and C; counted from free HNEtMe's C bonded to 2 H, N and C; its sort is unchecked against measurements", "r²SCAN": -0.46, "RPBE": -0.62, "PBEsol": -0.48}, {"member": "bare Ir(111)", "note": "1s of C in HNEtMe, bonded to 2 H, N and C; counted from free HNEtMe's C bonded to 2 H, N and C; its sort is unchecked against measurements", "r²SCAN": -0.26, "RPBE": -0.4, "PBEsol": -0.27}], "agreement": {"margin": 0.1, "all methods": {"on_each_member's_sign": {"agree": 5, "disagree": 0}, "on_each_pair's_order": {"agree": 6, "disagree": 0, "too_close_to_tell": 4}}, "RPBE against r²SCAN": {"on_each_member's_sign": {"agree": 5, "disagree": 0}, "on_each_pair's_order": {"agree": 7, "disagree": 0, "too_close_to_tell": 3}, "mean_difference": -0.164, "mean_absolute_difference_as_percent_of_the_mean_size": 34.5, "mean_absolute_difference_in_changes_between_members_as_percent_of_their_mean_size": 12.5}, "PBEsol against r²SCAN": {"on_each_member's_sign": {"agree": 5, "disagree": 0}, "on_each_pair's_order": {"agree": 6, "disagree": 0, "too_close_to_tell": 4}, "mean_difference": -0.028, "mean_absolute_difference_as_percent_of_the_mean_size": 5.9, "mean_absolute_difference_in_changes_between_members_as_percent_of_their_mean_size": 11.2}}}, {"quantity": "shift from free HNEtMe's C bonded to 3 H and C, in eV", "methods_and_checks": ["Plane-wave PAW DFT in VASP 6.6.1, as the difference of total energies with and without a core hole, corrected on a surface for the hole's periodic images. Each functional takes the same structure, which r²SCAN+rVV10 in our DFT code relaxed, mostly from a learned potential's proposal. Each element's binding energies are tied to one measured line, so the functionals' agreement on their size shows little, and it's their changes between members that test them. The runs have a frozen core, and on our test molecules r²SCAN's 2p shifts of Al, Si, P and S were on average 6 to 7% larger than all-electron PySCF's, by up to 0.6 eV, and some metals' were off by as large a share or more. A small shift whose initial- and final-state parts nearly cancel can be off by a larger one. A member with unlike atoms of an element gives the sort that its note names. Unless the quantity names an element, that atom can be of another element from one member to the next, as the one that binds comes first. Outside metals each face has its own zero, its vacuum level, so a change of binding energy between faces includes that of their potentials, and spectra wouldn't show it as it stands. Members can differ in their site and coverage, and their own records have the known errors."], "members": [{"member": "bare Cu(111)", "note": "1s of C in HNEtMe, bonded to 3 H and C; counted from free HNEtMe's C bonded to 3 H and C; its own record has a doubt; its sort is unchecked against measurements. With a hole in every cell the work function is under 2 eV, so the species probably draws too many electrons.", "r²SCAN": -0.8, "RPBE": -0.98, "PBEsol": -0.86}, {"member": "bare Mo(110)", "note": "1s of C in HNEtMe, bonded to 3 H and C; counted from free HNEtMe's C bonded to 3 H and C; its sort is unchecked against measurements", "r²SCAN": -0.94, "RPBE": -1.12, "PBEsol": -0.98}, {"member": "bare Ru(0001)", "note": "1s of C in HNEtMe, bonded to 3 H and C; counted from free HNEtMe's C bonded to 3 H and C; its sort is unchecked against measurements", "r²SCAN": -0.85, "RPBE": -1.01, "PBEsol": -0.88}, {"member": "bare Rh(111)", "note": "1s of C in HNEtMe, bonded to 3 H and C; counted from free HNEtMe's C bonded to 3 H and C; its sort is unchecked against measurements", "r²SCAN": -0.8, "RPBE": -0.96, "PBEsol": -0.83}, {"member": "bare Ir(111)", "note": "1s of C in HNEtMe, bonded to 3 H and C; counted from free HNEtMe's C bonded to 3 H and C; its sort is unchecked against measurements", "r²SCAN": -0.58, "RPBE": -0.71, "PBEsol": -0.6}], "agreement": {"margin": 0.1, "all methods": {"on_each_member's_sign": {"agree": 5, "disagree": 0}, "on_each_pair's_order": {"agree": 6, "disagree": 0, "too_close_to_tell": 4}}, "RPBE against r²SCAN": {"on_each_member's_sign": {"agree": 5, "disagree": 0}, "on_each_pair's_order": {"agree": 6, "disagree": 0, "too_close_to_tell": 4}, "mean_difference": -0.162, "mean_absolute_difference_as_percent_of_the_mean_size": 20.4, "mean_absolute_difference_in_changes_between_members_as_percent_of_their_mean_size": 15.6}, "PBEsol against r²SCAN": {"on_each_member's_sign": {"agree": 5, "disagree": 0}, "on_each_pair's_order": {"agree": 6, "disagree": 0, "too_close_to_tell": 4}, "mean_difference": -0.036, "mean_absolute_difference_as_percent_of_the_mean_size": 4.5, "mean_absolute_difference_in_changes_between_members_as_percent_of_their_mean_size": 11.7}}}, {"quantity": "shift from the substrate's own line, of a surface atom that the species has changed, in eV", "methods_and_checks": ["Plane-wave PAW DFT in VASP 6.6.1, as the difference of total energies with and without a core hole, corrected on a surface for the hole's periodic images. Each functional takes the same structure, which r²SCAN+rVV10 in our DFT code relaxed, mostly from a learned potential's proposal. Each element's binding energies are tied to one measured line, so the functionals' agreement on their size shows little, and it's their changes between members that test them. The runs have a frozen core, and on our test molecules r²SCAN's 2p shifts of Al, Si, P and S were on average 6 to 7% larger than all-electron PySCF's, by up to 0.6 eV, and some metals' were off by as large a share or more. A small shift whose initial- and final-state parts nearly cancel can be off by a larger one. A member with unlike atoms of an element gives the sort that its note names. Unless the quantity names an element, that atom can be of another element from one member to the next, as the one that binds comes first. Outside metals each face has its own zero, its vacuum level, so a change of binding energy between faces includes that of their potentials, and spectra wouldn't show it as it stands. Members can differ in their site and coverage, and their own records have the known errors."], "members": [{"member": "bare Cu(111)", "note": "2p3/2 of surface Cu bonded to 9 Cu, and to N of the species; its sort is unchecked against measurements", "r²SCAN": -0.32, "RPBE": -0.32, "PBEsol": -0.32}, {"member": "bare Mo(110)", "note": "3d5/2 of surface Mo bonded to 10 Mo, and to N of the species; its sort is unchecked against measurements", "r²SCAN": -0.06, "RPBE": -0.09, "PBEsol": -0.08}, {"member": "bare Ru(0001)", "note": "3d5/2 of surface Ru bonded to 9 Ru, and to N of the species; its sort is unchecked against measurements", "r²SCAN": -0.18, "RPBE": -0.18, "PBEsol": -0.14}, {"member": "bare Rh(111)", "note": "3d5/2 of surface Rh bonded to 9 Rh, and to N of the species; its sort is unchecked against measurements", "r²SCAN": -0.07, "RPBE": -0.12, "PBEsol": -0.11}, {"member": "bare Ir(111)", "note": "4f7/2 of surface Ir bonded to 9 Ir, and to N of the species; its sort is unchecked against measurements", "r²SCAN": -0.13, "RPBE": -0.15, "PBEsol": -0.14}], "agreement": {"margin": 0.1, "all methods": {"on_each_member's_sign": {"agree": 3, "disagree": 0, "too_close_to_tell": 2}, "on_each_pair's_order": {"agree": 4, "disagree": 0, "too_close_to_tell": 6}}, "RPBE against r²SCAN": {"on_each_member's_sign": {"agree": 3, "disagree": 0, "too_close_to_tell": 2}, "on_each_pair's_order": {"agree": 4, "disagree": 0, "too_close_to_tell": 6}, "mean_difference": -0.02, "mean_absolute_difference_as_percent_of_the_mean_size": 13.2, "mean_absolute_difference_in_changes_between_members_as_percent_of_their_mean_size": 20.6}, "PBEsol against r²SCAN": {"on_each_member's_sign": {"agree": 3, "disagree": 0, "too_close_to_tell": 2}, "on_each_pair's_order": {"agree": 4, "disagree": 0, "too_close_to_tell": 6}, "mean_difference": -0.006, "mean_absolute_difference_as_percent_of_the_mean_size": 14.5, "mean_absolute_difference_in_changes_between_members_as_percent_of_their_mean_size": 28.6}}}]}